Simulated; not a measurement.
{"formula": "Th3P4", "space_group": "I-43d", "property": "elastic stiffness", "method": {"name": "r²SCAN, from the stresses under strains of about 1% with the atoms relaxed, at 0 K", "program": "dft", "known_error": "In our tests of r²SCAN on semiconductors and insulators without moments, the bulk modulus was typically 6% from the measured one (167 crystals), and the shear modulus 4%, mostly too high (57)."}, "notes": ["The constants are the independent ones, in Voigt's notation.", "The first three moduli are a polycrystal's, as Hill's means of Reuss's and Voigt's bounds, and they give the sound speeds and the Debye temperature. The hydrostatic bulk modulus is a single crystal's, in the limit of zero pressure. The minimum conductivity is Cahill's estimate of what vibrations alone would carry in the same solid fully disordered, at high temperature, and isn't the crystal's.", "An elastically stable crystal can still have unstable vibrations.", "The values leave out spin–orbit coupling.", "The remaining notes are on the crystal's structure and ground state.", "With spin–orbit coupling a gap in r²SCAN is usually too narrow, so it needn't be nearer the real one than the gap without."], "structure": {"cell": {"a": 8.674}, "sites": [["Th", "12a", 0.375, 0, 0.25], ["P", "16c", 0.078, 0.078, 0.078]], "relaxed_in": "r²SCAN", "starting_structure": "a measured one from the Crystallography Open Database"}, "values": {"bulk_modulus_GPa": 111, "shear_modulus_GPa": 60.2, "young_modulus_GPa": 153, "poisson_ratio": 0.27, "elastically_stable": true, "elastic_constants_GPa": {"C11": 195, "C12": 68.5, "C44": 58.3}, "density_g_per_cm3": 8.34, "hydrostatic_bulk_modulus_GPa": 111, "bulk_modulus_bounds_GPa": [111, 111], "shear_modulus_bounds_GPa": [60.2, 60.2], "universal_anisotropy_index": 0.01, "bulk_over_shear_modulus": 1.84, "young_moduli_along_x_y_z_GPa": [159, 159, 159], "linear_compressibilities_along_x_y_z_per_TPa": [3.01, 3.01, 3.01], "longitudinal_sound_speed_km_per_s": 4.78, "transverse_sound_speed_km_per_s": 2.69, "mean_sound_speed_km_per_s": 2.99, "debye_temperature_K": 311, "minimum_lattice_thermal_conductivity_W_per_m_K": 0.69}, "measured": ["Measured: bulk modulus 126 GPa.", "Measured: density 8.44 g/cm³ (cubic, 298 K).", "Measured: density 8.56 g/cm³.", "Measured: density 8.59 g/cm³ (given as specific gravity)."], "ground_state": {"method": "r²SCAN", "program": "dft", "energy_above_hull_meV_per_atom": 0, "magnetic_order": "none"}, "notes_on_the_results": {"notes": ["The remaining notes are on the crystal's structure and ground state.", "At its size, the gap in r²SCAN is typically 20 to 40% too narrow, by our tests, and can be under half the real one."]}, "run_times": {"this_property": ["r²SCAN relaxation in a fixed cell for the elastic constants, 2 runs (14 atoms, 6×6×6 k-mesh, 4 steps): 29 to 33 s each on 16 vCPUs (AMD EPYC)."]}}